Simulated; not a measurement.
{"formula": "AuTeBr", "space_group": "P2_1/c", "property": "Mössbauer parameters", "of": {"nucleus": "197Au"}, "method": {"name": "r²SCAN+rVV10", "program": "dft", "known_error": "Those of linear gold(I) were 11 to 38% too small, and those of square-planar gold(III) up to 1.9 mm/s off, most of all where the measured one is near zero."}, "notes": ["Spin–orbit coupling is left out, which can move the gradients at and beside Au and Te. In our tests it moved some heavy elements' by next to nothing, and Bi's in Bi₂Se₃ by over half.", "The remaining notes are on the crystal's structure and ground state.", "In our tests on compounds of Rh, Ir, Pd, Pt or Au with oxygen or a halogen, the gap in r²SCAN+rVV10 was typically 30 to 50% narrower than HSE06's, which may itself be too wide.", "With spin–orbit coupling a gap in r²SCAN+rVV10 is usually too narrow, so it needn't be nearer the real one than the gap without."], "structure": {"cell": {"a": 6.558, "b": 7.535, "c": 7.23, "beta": 104.19}, "sites": [["Au", "4e", 0.0246, 0.1366, 0.2633], ["Te", "4e", 0.2045, 0.6297, 0.9849], ["Br", "4e", 0.3169, 0.0994, 0.095]], "relaxed_in": "r²SCAN+rVV10", "starting_structure": "a calculated one, made by putting other elements into a structure from the Materials Project or the Crystallography Open Database and relaxing it with the learned potential PET-OMat"}, "values": {"sites": {"Au": {"isomer_shift_mm_per_s": null, "quadrupole_splitting_mm_per_s": 1.96, "Vzz_1e21_V_per_m2": 18.2, "asymmetry": 0.29, "Vzz_axis": "at 87° to its shortest bond (to Br)"}}}, "ground_state": {"method": "r²SCAN+rVV10", "program": "dft", "energy_above_hull_meV_per_atom": 0, "magnetic_order": "none"}, "notes_on_the_results": {"notes": ["The parameters are for atoms at rest. Velocities are for the γ ray of 77.3 keV. The splitting has the sign of eQVzz, for the ground level's tabulated quadrupole moment Q of +547 mb (Stone, IAEA, INDC(NDS)-0833, 2021).", "At Au the isomer shift comes out as +1.48 mm/s.", "By Löwdin's projections in the DFT code, Au's d orbitals hold 9.55 electrons, and dxy + dx²−y² − (dxz + dyz)/2 − dz² is −0.32, with z along the axis of Vzz. These counts move charge from anions to cations, so they compare only between sites with like neighbours, and to about 0.03 electron. A positive imbalance makes Vzz more positive, but uneven p orbitals, which aren't counted, often outweigh it.", "The isomer shift is against a source in Pt, from the density at the nucleus by a straight line that is fitted to the measured shifts of 12 sites. It misses those by nearly a fifth of their range, so the shift isn't given as a value."]}, "run_times": {"this_property": ["r²SCAN+rVV10 single point with electric field gradients (12 atoms, 120 k-points): 19 s on 4 vCPUs (Intel Xeon).", "r²SCAN+rVV10 single point (12 atoms, 120 k-points): 12 s on 16 vCPUs (Intel Xeon).", "Together these used 4.5 vCPU-minutes."]}}